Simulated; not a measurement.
{"formula": "Nd2CoPtO6", "space_group": "P2_1/c", "property": "lattice thermal conductivity", "of": {"temperature_K": 600}, "method": {"name": "the phonons' Boltzmann equation with three-phonon, four-phonon and isotope scattering but none by spins, and wave-like tunnelling between branches, on forces from r²SCAN+U", "program": "Our DFT code, phono3py 4.13 and FourPhonon 1.3, with our own scripts for the force constants", "known_error": "In our test of r²SCAN near 300 K on 7 crystals with such strongly damped phonons, it was typically a factor of 1.4 from the measured value, and mostly too low. None of those was a metal or a magnet, or held hydrogen."}, "notes": ["The crystal is taken as perfectly ordered, and any mixing of its elements on one kind of site, as in a solid solution, would usually lower the conductivity, and greatly if their masses differ widely.", "The conductivity is a mean over directions, for the perfect lattice as it is at 0 K, whether or not that survives to this temperature.", "The force constants were fitted to the forces in 36 randomly displaced supercells, with Born charges found by perturbation theory in our DFT code with PBEsol+U, on the crystal as relaxed in that, with a U of 3.32 eV on Co.", "The forces are those of the antiferromagnetic state that was calculated, at 0 K. Heat that the spins carry is left out, and so is their scattering of phonons. That scattering would lower the lattice's part, above all where the spins are disordered. In our test at 300 K, MnF₂, MnO and MnTe, and NiO and Fe₂O₃ with a U, came out at 0.7 to 1.4 times their measured conductivities, but Cr₂O₃ at 3.4 times.", "The strongest bonds set the cubic forces' share, which says little of a loosely held atom.", "The carriers' medians are weighted by the heat that each mode carries, and that of the free path needn't be the product of the other two. These medians follow whichever modes still carry the heat, so more scattering can raise them.", "Branches are counted from the lowest at each wavevector.", "The phonons' mesh has 315 wavevectors, and a listed mode's share of the heat is that of all its equivalent wavevectors together. The modes nearest Γ also stand for the longer waves that the mesh misses, so their shares, and those of the lowest frequencies, depend on the mesh.", "Tunnelling between branches is in the conductivity, and is left out of the shares of the heat and of the medians.", "The 4f levels of Nd, which scatter phonons and hold heat in a real crystal, are left out.", "The heat capacity and the diffusivity too are the vibrations' alone.", "Wavevectors q are in the reciprocal axes of the conventional cell.", "Our tests of these vibrations against measurement had no crystal with a partly filled 4f shell in the core.", "The values leave out spin–orbit coupling.", "The remaining notes are on the crystal's structure and ground state.", "Nd is calculated as trivalent, with its 4f electrons held in the core, so their moment and levels are left out. Its PAW file is pslibrary's, regenerated with an added f projector that was set by agreement with VASP.", "VASP's runs for spin–orbit coupling didn't start from the ground state's filling of the orbitals, and with a U they may have ended in others.", "In our tests on oxides, the gap in r²SCAN with a U missed measured ones by 0.5 eV on average, and was about as often too wide as too narrow.", "The ground state's values with spin–orbit coupling are our DFT code's without it, plus the changes that VASP finds in r²SCAN+U, since our DFT code can't add it with our PAW files that hold 4f electrons in the core.", "r²SCAN+U can choose the wrong magnetic order, or give one to a crystal that really has none."], "caution": "Some of these results are doubtful; see the notes after them.", "structure": {"cell": {"a": 5.44, "b": 5.801, "c": 9.505, "beta": 124.87}, "sites": [["Nd", "4e", 0.2695, 0.067, 0.7501], ["Co", "2a", 0, 0, 0], ["Pt", "2d", 0.5, 0, 0.5], ["O", "4e", 0.151, 0.0314, 0.2511], ["O", "4e", 0.2469, 0.6953, 0.0498], ["O", "4e", 0.363, 0.2047, 0.0524]], "relaxed_in": "r²SCAN+U (U = 2.3 eV on Co)", "starting_structure": "a calculated one from the Open Quantum Materials Database"}, "values": {"conductivity_W_per_m_K": 2.8, "conductivity_by_axis_W_per_m_K": {"a": 2.8, "b": 2.6, "c": 3.2}, "principal_conductivities_W_per_m_K": [2.6, 2.7, 3.2], "isotopically_pure_conductivity_W_per_m_K": 2.8, "conductivity_in_100_nm_grains_W_per_m_K": 2.3, "conductivity_by_axis_within_one_100_nm_grain_W_per_m_K": {"a": 2.2, "b": 2.2, "c": 2.5}, "frequency_below_which_heat_is_carried_in_100_nm_grains_cm-1": {"50%": 62, "90%": 213}, "percent_of_heat_by_the_lowest_three_branches_in_100_nm_grains": 68, "lattice_thermal_diffusivity_mm2_per_s": 0.89, "isochoric_heat_capacity_MJ_per_m3_K": 3.17, "heat_carriers": {"median_free_path_nm": 18, "median_speed_km_per_s": 2.6, "median_lifetime_ps": 6.6, "percent_of_heat_capacity_that_carries_half_the_heat": 0.62}, "frequency_below_which_heat_is_carried_cm-1": {"50%": 59, "90%": 160}, "percent_of_heat_by_frequency_cm-1": {"0 to 50": 43, "50 to 100": 39, "100 to 150": 6, "150 to 200": 4, "200 to 250": 1, "250 to 300": 1, "300 to 350": 1, "over 350": 5}, "percent_of_heat_by_branch": {"1": 21, "2": 24, "3": 30, "4": 4, "5": 3, "6": 1, "7 to 60": 18}, "modes_that_carry_the_most_heat": [{"branch": 3, "at": "q = (1/9, 0, −1/5)", "equivalent_wavevectors": 2, "frequency_cm-1": 42, "speed_km_per_s": 5.2, "lifetime_ps": 24, "percent_of_heat": 4.9}, {"branch": 3, "at": "q = (1/9, 0, 0)", "equivalent_wavevectors": 2, "frequency_cm-1": 43, "speed_km_per_s": 5.0, "lifetime_ps": 17, "percent_of_heat": 3.5}, {"branch": 3, "at": "q = (0, 1/7, 0)", "equivalent_wavevectors": 2, "frequency_cm-1": 42, "speed_km_per_s": 4.9, "lifetime_ps": 15, "percent_of_heat": 3.2}, {"branch": 3, "at": "q = (1/9, 1/7, 0)", "equivalent_wavevectors": 4, "frequency_cm-1": 62, "speed_km_per_s": 5.0, "lifetime_ps": 8.8, "percent_of_heat": 3.2}, {"branch": 3, "at": "q = (1/9, 1/7, −1/5)", "equivalent_wavevectors": 4, "frequency_cm-1": 62, "speed_km_per_s": 5.1, "lifetime_ps": 8.1, "percent_of_heat": 3.1}, {"branch": 3, "at": "q = (0, 1/7, 1/5)", "equivalent_wavevectors": 4, "frequency_cm-1": 66, "speed_km_per_s": 5.1, "lifetime_ps": 8.1, "percent_of_heat": 3.1}, {"branch": 2, "at": "q = (0, 0, 1/5)", "equivalent_wavevectors": 2, "frequency_cm-1": 26, "speed_km_per_s": 3.0, "lifetime_ps": 30, "percent_of_heat": 2.3}, {"branch": 3, "at": "q = (0, 0, 1/5)", "equivalent_wavevectors": 2, "frequency_cm-1": 46, "speed_km_per_s": 5.2, "lifetime_ps": 8.7, "percent_of_heat": 1.9}], "heat_capacity_weighted_anharmonic_linewidth_percent_of_frequency": 4.7, "cubic_forces_at_classical_thermal_displacements_percent_of_harmonic": 23, "four_phonon_percent_of_heat_carrying_phonons_scattering": 9, "tunnelling_percent_of_conductivity": 18}, "ground_state": {"method": "r²SCAN+U", "program": "our DFT code", "energy_above_hull_meV_per_atom": 0, "magnetic_order_without_4f_moments": "antiferromagnetic"}, "notes_on_the_results": {"notes": ["Those differ slightly, which adds to the error of any difference between the runs, and can by itself fail a check.", "The direction of the lowest principal value lies along b.", "The conductivity would be 9% higher without four-phonon scattering, and unchanged in the relaxation-time approximation.", "Our own correction for the longest sound waves, which phono3py's mesh samples poorly, gives 14% of the conductivity.", "The grains' walls are taken to scatter every phonon. The conductivity in grains includes 0.50 W/(m K) of tunnelling, which was calculated again with the walls' scattering added to the modes' widths. The values by axis within one grain include tunnelling.", "Tunnelling isn't calculated again for the mean values without four-phonon scattering and with one isotope of each element, but is held at 0.50 W/(m K).", "By the fitted force constants, the lowest optical mode at Γ is 83 cm⁻¹, with 66% of its kinetic energy on Nd, 22% on Pt and 10% on O; and the lowest mode of the waves that double the cell, at q = (0, 0, 1/2), is 54 cm⁻¹, moving the atoms mostly along a, with 51% of its kinetic energy on Nd, 28% on Pt and 14% on O. A mode can be low because its atoms are heavy, so these shares needn't show which atom is held most loosely.", "At 600 K its phonons are strongly damped. Heat then also shifts their frequencies, which is left out, and can change the value by a third or more.", "A separate calculation of its harmonic spectrum, by frozen waves, found no imaginary mode at its own wavevectors."]}, "run_times": {"this_property": ["Drawing of randomly displaced supercells: 3 s on 4 vCPUs (AMD EPYC).", "Our DFT code, r²SCAN+U single point, 28 runs (spin-polarised): from 2.2 min (120 atoms, 4 k-points) to 43 min (200 atoms, 6 k-points) on 16 vCPUs, summing to 5.8 h.", "Our DFT code, r²SCAN+U single point (200 atoms, 1 k-point, spin-polarised): 4.6 min on 32 vCPUs (Intel Xeon).", "Our DFT code, r²SCAN+U single point, with its SCF unconverged, 2 runs (200 atoms, spin-polarised): 34 min (4 k-points) and 59 min (6 k-points) on 32 vCPUs (Intel Xeon).", "Our DFT code, r²SCAN+U single point, with its SCF unconverged, 9 runs (spin-polarised): from 22 min (120 atoms, 4 k-points) to 2.7 h (160 atoms, 6 k-points) on 16 vCPUs (Intel Xeon), summing to 9.1 h.", "Our DFT code, r²SCAN+U single point, 11 runs (spin-polarised): from 36 min (160 atoms, 3 k-points) to 4.2 h (200 atoms, 6 k-points) on 32 vCPUs (Intel Xeon), summing to 18 h.", "Our DFT code, PBEsol+U single point, 3 runs (40 atoms, spin-polarised): from 37 s (24 k-points) to 42 s (80 k-points) on 16 vCPUs, summing to 2.0 min.", "Our DFT code, PBEsol+U search for the lowest filling of the orbitals (40 atoms, 9 k-points, spin-polarised, light settings): 4.8 min on 4 vCPUs (Intel Xeon).", "Our DFT code, PBEsol+U relaxation (40 atoms, 24 k-points, spin-polarised, 8 steps): 3.4 min on 16 vCPUs (Intel Xeon).", "Our DFT code, PBEsol+U single point with band energies, 3 runs (40 atoms, 80 k-points, spin-polarised): from 33 s (bands at 20 k-points) to 83 s (bands at 26 k-points) on 16 vCPUs, summing to 2.8 min.", "Our DFT code, PBEsol+U DFPT permittivity and Born charges with their ground state (40 atoms, 32 k-points, 128-point k-mesh for the field's response in a reduced basis, spin-polarised): 11 min on 32 vCPUs (Intel Xeon).", "phono3py and FourPhonon, phonon Boltzmann transport with three-phonon scattering and randomly sampled four-phonon processes, after a fit of force constants to given forces (20 atoms, 315 three-phonon q-points): 5.3 min on 16 vCPUs (AMD EPYC).", "Together these used 879 vCPU-hours."]}}